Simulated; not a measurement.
{"formula": "BaSrCaMoO6", "space_group": "F-43m", "property": "effective masses", "method": {"name": "r²SCAN without spin–orbit coupling or phonons, as the bare bands' conductivity masses, averaged over each edge's carriers at 300 K", "program": "The DFT code and BoltzTraP2 26.3.1", "known_error": "In our tests against HSE06 with spin–orbit coupling, r²SCAN's mean masses were 8% off for the electrons of 12 semiconductors and 13% off for the holes of nine, which were mostly too light."}, "notes": ["The distance to the next band is the least at one k-point, among the states within 0.1 eV of the edge.", "The remaining notes are on the crystal's structure and ground state.", "The gap in r²SCAN is typically 20 to 30% too narrow, by our tests."], "structure": {"cell": {"a": 8.322}, "sites": [["Ba", "4a", 0, 0, 0], ["Sr", "4b", 0.5, 0.5, 0.5], ["Ca", "4c", 0.25, 0.25, 0.25], ["Mo", "4d", 0.75, 0.75, 0.75], ["O", "24g", 0.5201, 0.25, 0.25]], "relaxed_in": "r²SCAN", "starting_structure": "a calculated one from the Materials Project"}, "values": {"electron_mass_mₑ": 0.96, "electron_density_of_states_mass_mₑ": 2.5, "effective_density_of_conduction_states_at_300_K_per_cm3": 9.9e+19, "conduction_bottom_at": "X", "distance_to_the_next_conduction_band_eV": 0.76, "hole_mass_mₑ": 2.4, "hole_density_of_states_mass_mₑ": 7.3, "effective_density_of_valence_states_at_300_K_per_cm3": 4.9e+20, "valence_top_at": "Γ", "distance_to_the_next_valence_band_eV": 0.0}, "ground_state": {"method": "r²SCAN", "program": "dft", "energy_above_hull_meV_per_atom": 37, "magnetic_order": "none"}, "notes_on_the_results": {"notes": ["Three bands meet at the valence top."]}, "run_times": {"this_property": ["r²SCAN single point with band energies, 2 runs (10 atoms, 4×4×4 k-mesh): 9 s (bands at 20 k-points) and 23 s (bands at 112 k-points) on 4 vCPUs (AMD EPYC).", "r²SCAN single point with band energies, 3 runs (10 atoms, 4×4×4 k-mesh): from 14 s (bands at 167 k-points) to 18 s (bands at 320 k-points) on 16 vCPUs (AMD EPYC), summing to 47 s.", "BoltzTraP2, band interpolation and Boltzmann transport (10 atoms, 9 bands, 271 irreducible k-points): 9 s on 4 vCPUs (AMD EPYC).", "Together these used 15 vCPU-minutes."]}}